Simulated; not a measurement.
{"formula": "Ni6InSb", "space_group": "Pmm2", "property": "orbital make-up of the electronic states", "method": {"name": "r²SCAN, with Löwdin's projections of the states", "program": "our DFT code", "known_error": "In our tests on 61 crystals, our DFT code and VASP agreed within 0.05 eV on a centre and 1 point on a share nine times in ten, but another choice of orbitals often changes a share by 10 to 60% of itself, and typically moves a centre by 0.1 eV, or by 0.3 for an early metal's d and 0.7 for a metal's p."}, "notes": ["Our DFT code projects the states on free atoms' orbitals, made orthogonal by Löwdin's method, and our own script averages over energy, so counts and shares are approximate.", "A shell's centre is the mean energy of the middle 80% of its filled states, over all its element's atoms, and its marks are the means around their 10% and 90% points. Its count includes its share of the bonds, so a formally empty shell has one too.", "Energies are from the Fermi level, and states are counted down to −12 eV, or −17 for In 5s, In 5p, Sb 5s and Sb 5p. A shell may have gaps between its marks, so its centre is a mean and needn't be a level. Weight in a distant band can pull a mark far out, and the centre too.", "Densities of states are of both spins, and are converged to about 5%, except beside narrow peaks and in dips. Those at the Fermi level are averaged over about 0.1 eV, so beside a steep edge they take in its tail.", "The rest of the states lies in shells that aren't named, such as most elements' outer s, or in no orbital, as between the atoms. Most metals' empty p shells aren't projected on, so their neighbours' counts and shares take in part of that weight.", "These states are calculated without spin–orbit coupling, which would split In 5p and Sb 5p."], "caution": "The crystal's structure or ground state is in some doubt; see the notes after the results.", "values": {"filled_shells": {"Ni 3d": {"electrons_per_atom": 8.9, "centre_eV": -1.75, "lower_mark_eV": -3.4, "upper_mark_eV": -0.5}, "In 5s": {"electrons_per_atom": 1.3, "centre_eV": -7.01, "lower_mark_eV": -8.6, "upper_mark_eV": -3.7}, "In 5p": {"electrons_per_atom": 2.6, "centre_eV": -3.88, "lower_mark_eV": -7.3, "upper_mark_eV": -1.5}, "Sb 5s": {"electrons_per_atom": 1.6, "centre_eV": -11.04, "lower_mark_eV": -12.2, "upper_mark_eV": -5.6}, "Sb 5p": {"electrons_per_atom": 3.6, "centre_eV": -5.2, "lower_mark_eV": -7.4, "upper_mark_eV": -2.2}}, "states_at_the_fermi_level_per_eV_per_atom": 0.6, "mean_states_per_eV_per_atom_in_ranges_from_the_fermi_level": {"−1.5 to 0 eV": 2.09, "−0.3 to 0 eV": 0.89, "0 to 0.3 eV": 0.57, "0 to 1.5 eV": 0.44}, "shares_at_the_fermi_level_percent": {"Ni 3d": 82, "Sb 5p": 6, "In 5p": 4, "Sb 5s": 1, "In 5s": 1, "the rest": 7}, "states_at_the_fermi_level_per_eV_per_atom_of_its_element": {"Ni 3d": 0.65, "In 5s": 0.038, "In 5p": 0.21, "Sb 5s": 0.046, "Sb 5p": 0.26}}, "structure": {"cell": {"a": 4.225, "b": 5.29, "c": 4.486}, "sites": [["Ni", "1a", 0, 0, 0], ["Ni", "1d", 0.5, 0.5, 0.3951], ["Ni", "2g", 0, 0.247, 0.5224], ["Ni", "2h", 0.5, 0.2432, 0.8621], ["In", "1b", 0, 0.5, 0.0204], ["Sb", "1c", 0.5, 0, 0.3627]], "relaxed_in": "r²SCAN", "starting_structure": "a calculated one, made by putting other elements into a structure from the Materials Project or the Crystallography Open Database and relaxing it with the learned potential PET-OMat"}, "ground_state": {"method": "r²SCAN", "program": "our DFT code", "energy_above_hull_meV_per_atom": 40, "magnetic_order": "none"}, "notes_on_the_results": {"notes": ["Within 1.5 eV of the Fermi level the density of states, per eV and atom and averaged over about 0.1 eV, is highest (3.30) at −0.90 eV. It stays above half of that from −2.23 to −0.28 eV, which reaches beyond those 1.5 eV. Within 1.5 eV of the Fermi level it is lowest (0.32) at the upper end of that range.", "The remaining notes are on the crystal's structure and ground state.", "Another structure of this formula, one from Alexandria in space group P4/mmm, lies 5 meV per atom below the crystal."]}, "run_times": {"this_property": ["Our DFT code, r²SCAN single point with density of states (8 atoms, 504 k-points, 3,120-point k-mesh for the density of states): 71 s on 16 vCPUs (AMD EPYC)."]}}